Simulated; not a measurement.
{"formula": "CuInTe2", "space_group": "I-42d", "property": "Pockels effect", "method": {"name": "r²SCAN perturbation theory for χ⁽²⁾, the Raman tensors and the Born charges, and r²SCAN+rVV10 finite displacements for the vibrations at Γ, in a clamped cell at 0 K and at low optical frequency", "program": "The DFT code, with our own scripts for combining those by Veithen, Gonze and Ghosez's formula", "known_error": "The error of these figures isn't known, since our tests against measurement counted no such run."}, "notes": ["If spin–orbit coupling, which this response leaves out, makes the real gap narrower than r²SCAN's is without it, the electrons' response is probably larger, and if it closes or inverts the gap these values don't hold.", "The remaining notes are on the crystal's structure and ground state.", "The ground state's two gaps alone don't show whether spin–orbit coupling has inverted the bands.", "r²SCAN+rVV10 puts Cu's and Ag's filled d levels too high, so such a compound's gap is typically 0.6 to 1.1 eV too narrow, and can close.", "With spin–orbit coupling a gap in r²SCAN+rVV10 is usually too narrow, unless the bands are inverted, so it needn't be nearer the real one than the gap without."], "caution": "Some of these results are doubtful; see the notes after them.", "structure": {"cell": {"a": 6.199, "c": 12.415}, "sites": [["Cu", "4a", 0, 0, 0], ["In", "4b", 0, 0, 0.5], ["Te", "8d", 0.2156, 0.25, 0.125]], "relaxed_in": "r²SCAN+rVV10", "starting_structure": "a measured one from the Crystallography Open Database"}, "values": {"largest_r_pm_per_V": null, "largest_n3r_pm_per_V": null, "largest_n3r_over_the_permittivity_along_the_field_pm_per_V": null}, "ground_state": {"method": "r²SCAN+rVV10", "program": "dft", "energy_above_hull_meV_per_atom": 0, "magnetic_order": "none"}, "notes_on_the_results": {"notes": ["This run failed a check, so its figures are only in these notes, as calculated, and aren't given as values. In r²SCAN+rVV10 the least direct gap is only 0.46 eV, which is too small for us to rely on a response of third order. The program's own bound on the numerical error of its third-order response, in r²SCAN, stayed over a quarter of the largest entry on the meshes that were tried. The response to a field didn't converge with the k-points. The DFT code puts the error of ε∞ at 3.", "The electrons' response keeps r²SCAN's own gap, which is about 0.5 eV on its k-mesh, though a mesh can miss the band edges. The cell is clamped, as above its acoustic resonances, so the part that a piezoelectric strain adds is left out.", "r in pm/V, with its electrons' and its ions' parts in brackets, and x, y and z along a, b and c: r₄₁ = −6.55 (−6.17, −0.38), r₆₃ = −6.36 (−5.68, −0.68), and symmetry gives the rest.", "The largest coefficient for any polarisation of the light and direction of the field is 7.49 pm/V, for light polarised at θ = 54° from z and φ = 45° from x, and a field at θ = 56° from z and φ = 45° from x. The clamped permittivity along that field is 14.0.", "Of that coefficient, taken as positive, the electrons give +6.94 pm/V and the ions +0.55. The ions' largest parts come from the vibrations at 165 cm⁻¹ (+0.35 pm/V, with its kinetic energy 42% on Te, 42% on Cu and 16% on In), 62 cm⁻¹ (+0.32 pm/V, with 42% on Te, 31% on In and 26% on Cu) and 167 cm⁻¹ (−0.19 pm/V, with 52% on Te, 37% on In and 11% on Cu).", "The electrons' refractive index n at low frequency is 3.447 for light polarised across c and 3.307 along it. A field E changes the refractive index n by −n³rE/2.", "The product n³r reaches 295 pm/V, for about the same light and field as r.", "The ratio of n³r to the clamped permittivity along the field reaches 21.1 pm/V, for about the same light and field as r.", "The k-points, the basis and the real-space grids leave an error of up to about 185% of the largest entry of χ⁽²⁾ or of the Raman tensors. That is the program's own bound, whose part from the k-points was 2 to 25 times the true error in our tests. Where copper's 3d shell is filled, it lies too high in r²SCAN, which tends to make the gap far too narrow, so the electrons' response may be several times too large."]}, "run_times": {"this_property": ["r²SCAN DFPT Raman tensors and χ⁽²⁾ with their ground state, 2 runs (8 atoms): 18 min (4×4×4 k-mesh, 288-point k-mesh for the field's response in a reduced basis) and 1.7 h (5×5×5 k-mesh, 640-point k-mesh for the field's response in a reduced basis) on 16 vCPUs.", "r²SCAN+rVV10 finite-difference Γ-point phonons with their ground state (8 atoms, 144 k-points): 4.0 min on 16 vCPUs (AMD EPYC).", "r²SCAN DFPT permittivity and Born charges with their ground state (8 atoms, 144 k-points, 1,152-point k-mesh for the field's response in a reduced basis): 4.0 min on 16 vCPUs (Intel Xeon).", "r²SCAN DFPT permittivity and Born charges with their ground state (8 atoms, 800 k-points, 1,600-point k-mesh for the field's response in a reduced basis): 13 min on 32 vCPUs (AMD EPYC).", "Together these used 41 vCPU-hours."]}}